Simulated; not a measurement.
{"formula": "La2CuTi3O10", "space_group": "I-4m2", "property": "magnetic ground state among collinear orders", "method": {"name": "r²SCAN+U (U = 3 eV on Cu and 1.4 eV on Ti)", "program": "dft", "known_error": "It can choose the wrong order, or give one to a crystal that really has none, and on three antiferromagnets of divalent Cu in our tests, r²SCAN with a U made the strongest coupling 1.3 to 1.9 times the measured one. Its competing phases and elements may have used any of our builds. Put on one zero, their energies agreed within 0.13 meV per atom in nine of ten, but about one magnetic run in fifty ended in another state."}, "notes": ["The moments are spins alone, and a site's is that within a sphere whose radius is about 0.4 of its atom's shortest bond.", "In our tests on ten oxides and oxychlorides of divalent Cu, the gap in r²SCAN with a U missed measured ones by 0.4 eV on average, and was from 1.0 too narrow to 0.4 too wide."], "caution": "Some of these results are doubtful; see the notes after them.", "values": {"magnetic_order": "antiferromagnetic", "kind_of_order_is_decided_in_this_method": true, "net_moment_μB_per_formula_unit": 0.0, "site_moments_μB": {"Cu": [0.7, -0.7]}, "list_of_orders": [{"order": "the ground state's order (spins opposed in all of the Cu–Cu pairs at 3.83 Å and half at 13.43 Å)", "energy_meV_per_magnetic_atom": -4.3}, {"order": "spins opposed in half of the Cu–Cu pairs at 3.83 Å and half at 13.43 Å", "energy_meV_per_magnetic_atom": -2.1}, {"order": "spins opposed in none of the Cu–Cu pairs at 3.83 Å and all at 13.43 Å", "energy_meV_per_magnetic_atom": 0.0}, {"order": "parallel spins", "energy_meV_per_magnetic_atom": 0}]}, "structure": {"cell": {"a": 3.836, "c": 26.202}, "sites": [["La", "4e", 0, 0, 0.4175], ["Cu", "2c", 0, 0.5, 0.25], ["Ti", "2a", 0, 0, 0], ["Ti", "4e", 0, 0, 0.1613], ["O", "4e", 0, 0, 0.0739], ["O", "4e", 0, 0, 0.2296], ["O", "4f", 0, 0.5, 0.0008], ["O", "4f", 0, 0.5, 0.147], ["O", "4f", 0, 0.5, 0.6434]], "relaxed_in": "r²SCAN+U (U = 3 eV on Cu and 1.4 eV on Ti)", "starting_structure": "a calculated one from the Materials Project"}, "ground_state": {"method": "r²SCAN+U", "program": "dft", "energy_above_hull_meV_per_atom": 56}, "notes_on_the_results": {"notes": ["By their coarse meshes of k-points, the list's energies can be several meV off.", "Spins are opposed in all of the Cu–Cu pairs at 3.84 Å and in none at 5.42 Å. The spins form alternating (110) layers, 2.7 Å apart. The pairs that O bridges at over 140° are Cu–O–Cu at 3.84 Å (149°), all opposed.", "This is the lowest state found from five collinear starts. The list's distances and energies, per Cu, are from rougher runs with fewer k-points, on the structure relaxed from parallel spins. With the two compared states relaxed and with the full k-points, this state lies 6.1 meV per Cu below parallel spins. The list leaves out the state without moments, which lies at +521.", "The electrons with a U may settle in several states, and this is the lowest that a search found in this cell."]}}